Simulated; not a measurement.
{"formula": "TeCl4", "space_group": "C2/c", "property": "relaxed structure and ground state", "method": {"name": "BLYP", "program": "dft", "in_general": "The crystal is relaxed with density functional theory in a plane-wave PAW code, using BLYP, a GGA functional, with spin. DFT starts from a learned potential's guess (PET-MAD or PET-OMat) where that lies near the starting structure, and from the starting structure too where the guess goes far. A few collinear magnetic orders are tried wherever a moment survives, and the relaxation keeps the starting symmetry unless such an order lowers it. All this is at 0 K, for perfectly ordered crystals, without zero-point energy, spin–orbit coupling, a Hubbard U or long-range dispersion forces."}, "caution": "Some of these results are doubtful; see the notes after them.", "values": {"volume_Å3_per_atom": 129.69, "density_g_per_cm3": 0.69, "formation_energy_eV_per_atom": -0.624, "band_gap_eV": 3.24, "least_direct_gap_eV": 3.24, "magnetic_order": "none"}, "structure": {"cell": {"a": 27.551, "b": 16.536, "c": 25.539, "beta": 116.91}, "sites": [["Te", "8f", -0.0111, 0.2509, 0.333], ["Te", "8f", 0.0918, 0.5548, 0.8056], ["Cl", "8f", -0.0096, 0.5681, 0.8215], ["Cl", "8f", -0.0103, 0.1062, 0.3271], ["Cl", "8f", 0.0907, 0.2579, 0.1516], ["Cl", "8f", 0.0527, 0.2579, 0.4351], ["Cl", "8f", 0.0792, 0.2643, 0.2979], ["Cl", "8f", 0.0853, 0.41, 0.8016], ["Cl", "8f", 0.1656, 0.5617, 0.7802], ["Cl", "8f", 0.1483, 0.5617, 0.9096]], "relaxed_in": "BLYP", "starting_structure": "a measured one from the Crystallography Open Database", "before_relaxation": {"space_group": "C2/c", "cell": {"a": 17.076, "b": 10.404, "c": 15.252, "beta": 116.82}, "sites": [["Te", "8f", 0.0026, 0.233, 0.3911], ["Te", "8f", 0.1421, 0.4726, 0.819], ["Cl", "8f", 0.0004, 0.4872, 0.8784], ["Cl", "8f", 0.0009, 0.0115, 0.3774], ["Cl", "8f", 0.1064, 0.2408, 0.0585], ["Cl", "8f", 0.1166, 0.2384, 0.5472], ["Cl", "8f", 0.1334, 0.2482, 0.3156], ["Cl", "8f", 0.1339, 0.2503, 0.8107], ["Cl", "8f", 0.2426, 0.4855, 0.7566], ["Cl", "8f", 0.2451, 0.4745, 0.9826]]}}, "measured": ["The calculation began from the structure of COD 4344202 (Buss and Krebs, Inorganic Chemistry 10, 2795, 1971)."], "notes_on_the_results": {"notes": ["Relaxed TeCl₄: space group C2/c, 40 atoms in the primitive cell, 129.69 Å³ per atom, 0.69 g/cm³", "Neighbours: Te1 and Te2 have 6 Cl (3 at 2.40 and 3 at 3.01 Å) [TeCl₃ trigonal pyramid]. Cl1 and Cl5 have 3 Te at 3.01 Å. Cl2, Cl3, Cl4, Cl6, Cl7 and Cl8 have 1 Te at 2.40 Å.", "The strongest bonds, judged by their lengths, form separate Te₄Cl₁₆ groups.", "DFT ends in this structure from a learned potential's guess, which lay near the starting structure.", "Formation energy: −0.624 eV per atom, from trigonal Te (space group P3_121) and Cl₂ molecules.", "Magnetism: no moments survive from a start with parallel spins.", "Band gap (BLYP): 3.24 eV, direct, at the zone-boundary point k = (0.5, 0.5, −0.5). The conduction bands are as low at the zone-boundary point k = (0.5, 0.5, 0), to within 0.01 eV. Here k is in the reciprocal axes of the conventional cell."], "on_the_method": {"caveats": ["Its layers, chains or molecules are all but unbound in this functional, so its volume probably depends on where the relaxation stopped."]}}, "run_times": {"this_calculation": ["The learned potential PET-MAD, first guess at the structure, which DFT may not use (40 atoms): 17 s on 4 vCPUs (AMD EPYC).", "BLYP single point (40 atoms, 15 k-points, spin-polarised): 39 s on 16 vCPUs (Intel Xeon).", "BLYP relaxation, 3 runs (40 atoms): from 22 s (15 k-points, 2 steps) to 3.9 min (15 k-points, 25 steps) on 16 vCPUs, summing to 4.6 min.", "BLYP single point with band energies, 2 runs (40 atoms, 3 k-points): 53 s (bands at 29 k-points) and 61 s (bands at 35 k-points) on 16 vCPUs (AMD EPYC).", "Together these used 1.9 vCPU-hours."]}}